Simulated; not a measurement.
{"material": "I4/mcm Mo₅Si₃(101) on Pmmn Cu₃Sn(100)", "family": "joints between two conductors", "design": {"substrate": "Cu3Sn", "film": "Mo5Si3", "fit": 1}, "method": "One abrupt interface between two stoichiometric slabs in vacuum, at 0 K, with the film strained to the substrate. Indices are on the axes of each space group's standard setting. Each crystal was relaxed beforehand in r²SCAN+rVV10 in VASP. The learned potential PET-MAD ranked its faces and endings, and with D3 chose the arrangement, and but for magnetic metals and some other magnets set the film's thinning and inner displacements and each slab's far face, which DFT holds as they are. r²SCAN+rVV10 in our DFT code (PAW, 480 eV, dipole correction) relaxed up to 6 Å on each side of the interface, and the same atoms of each slab alone, for up to three pairs of endings. The values are those of the pair with the highest work of separation less the cost of its two cuts, which is the potential's less what the bare slabs gain in DFT.", "check_against_measurements": {"summary": "The works were compared with published values for 30 pairs. The 6 pairs of solid elements, whose values rest on estimated surface energies, were 0.27 J/m² off (root mean square), but the 24 of a metal on a carbide, nitride or boride, mostly measured as liquid drops and then raised by 28% (the median by which the solid metals' calculated surface energies exceed their liquids' measured surface tensions), were 1.3 J/m² too high on average, and their differences hardly beat predicting none (1.15 against 1.26 J/m²). The work functions of 41 faces, nearly all of elements, were 0.31 eV off, and 0.11 eV too low on average. Works between other compounds, and the distance, are unchecked. About a fifth of the library was added after this comparison: most of its magnets, ordered alloys and semimetals, every crystal of over 24 atoms, and those with Pr, Nd or a noble gas.", "properties": {"work of separation": {"bar": "missed, with an error in a change of 1.18 J/m², against a bar of 0.45 and 1.44 for predicting no change", "least_change_taken_as_resolved": "1.45 J/m²"}, "contact potential": {"bar": "missed, with an error in a change of 0.41 eV, against a bar of 0.30 and 0.82 for predicting no change", "least_change_taken_as_resolved": "0.45 eV"}}}, "warnings": ["Nothing tests how far the two crystals would react in time, or whether this interface could be grown. Other faces, endings or oxygen contents can give very different values."], "substrate": {"formula": "Cu3Sn", "space_group": "Pmmn", "lattice_lengths_A": [4.282, 5.459, 4.757], "face": "(100)", "cells_in_the_ending": 1, "outer_planes_before_relaxing": "Cu₃Sn, Cu₃Sn at 2.1 Å", "on_the_relaxed_bare_face": "each element's outermost atom lies at a depth of 0.0 Å for Sn and 0.3 Å for Cu", "bare_work_function_eV": 4.73}, "film": {"formula": "Mo5Si3", "space_group": "I4/mcm", "lattice_lengths_A": [9.634, 9.634, 4.892], "face": "(101)", "cells_in_the_ending": 1, "outer_planes_before_relaxing": "Mo, MoSi at 0.5 Å, Mo₂Si at 0.8 Å, Si at 1.1 Å", "on_the_relaxed_bare_face": "each element's outermost atom lies at a depth of 0.0 Å for Mo and 0.2 Å for Si", "note": "The lattice lengths are the unstrained crystal's, and the bare levels the strained film's.", "bare_work_function_eV": 4.55}, "fit": "1 cell of Mo₅Si₃(101) on 2 of Cu₃Sn(100), with [11-1] along [01-1], in 51.9 Å² and 96 atoms; the film is strained by +1.1% and −1.2% in the plane and +0.1% along its normal", "values": {"work_of_separation_J_per_m2": 3.03, "shortest_distance_across_A": 2.42, "contact_potential_eV": -0.18}, "standard_errors": {}, "definitions": {"work_of_separation_J_per_m2": "The energy to part the interface into two relaxed slabs, with the film still strained.", "shortest_distance_across_A": "The shortest distance between an atom of the substrate and one of the film.", "contact_potential_eV": "The film's work function less the substrate's, on the bare faces that join."}, "search": ["the learned potential PET-MAD, with D3's dispersion, relaxed 48 placings of 3 pairs of endings, and has a work of separation of 3.34 J/m² for this one", "Cu₃Sn ends, before relaxing and in one cell of its face, in Cu₃Sn, Cu₃Sn at 2.1 Å", "Mo₅Si₃ ends, before relaxing and in one cell of its face, in Mo, MoSi at 0.5 Å, Mo₂Si at 0.8 Å, Si at 1.1 Å"], "other_endings": ["in the same DFT with Mo₅Si₃ ending in Mo, Mo at 0.7 Å, MoSi at 1.2 Å, Mo₂Si at 1.5 Å, which ranks 0.18 J/m² behind: contact potential −0.45 eV and work of separation 3.01 J/m², with a bare work function of 4.27 eV for Mo₅Si₃ and Si–Cu nearest across (its joined cell's furthest atom, of Sn, moved 0.95 Å)", "in the same DFT with Mo₅Si₃ ending in MoSi, Mo₂Si at 0.4 Å, Si at 0.7 Å, Mo at 1.1 Å, which ranks 0.26 J/m² behind: contact potential −0.22 eV and work of separation 2.94 J/m², with a bare work function of 4.50 eV for Mo₅Si₃ and Si–Cu nearest across (its joined cell's furthest atom, of Cu, moved 0.34 Å)"], "bonding": "shortest distance across 2.42 Å (Si–Cu, the film's atom first); contacts within 1.17 times their covalent radii and 0.7 Å of both atoms' shortest: Si–Cu 11.6 per nm² at 2.42–2.71 Å, Mo–Cu 27.0 per nm² at 2.56–3.12 Å, Si–Sn 1.9 per nm² at 2.80 Å, Mo–Sn 7.7 per nm² at 2.87–3.34 Å", "structure": {"cell_A": [[4.757, 5.459, 0.0], [-4.757, 5.459, 0.0], [0.0, 0.0, 38.4]], "symbols": "Cu Cu Cu Sn Cu Cu Cu Sn Cu Cu Cu Sn Cu Cu Cu Sn Cu Cu Cu Sn Cu Cu Cu Sn Cu Cu Cu Sn Cu Cu Cu Sn Cu Cu Cu Sn Cu Cu Cu Sn Cu Cu Cu Sn Cu Cu Cu Sn Mo Si Mo Mo Si Mo Si Mo Mo Si Mo Mo Si Mo Si Mo Mo Si Mo Mo Si Mo Si Mo Mo Si Mo Mo Si Mo Si Mo Mo Si Mo Mo Si Mo Si Mo Mo Si Mo Mo Si Mo Si Mo", "substrate_atoms": 48, "positions_from_the_learned_potential_A": [[-0.94, 5.46, 7.33], [-3.13, 6.87, 7.33], [1.63, 4.05, 7.33], [-0.77, 8.19, 6.99], [0.87, 2.73, 9.4], [-1.6, 6.88, 9.39], [3.16, 4.04, 9.38], [-3.98, 5.46, 9.4], [-0.96, 5.46, 11.5], [-3.12, 6.85, 11.52], [1.64, 4.07, 11.52], [-0.75, 8.19, 11.56], [0.9, 2.74, 13.69], [-1.62, 6.84, 13.66], [3.11, 4.11, 13.65], [-3.96, 5.47, 13.6], [-1.02, 5.48, 15.73], [-3.13, 6.88, 15.74], [1.68, 4.1, 15.79], [-0.74, 8.26, 15.82], [1.19, 2.73, 17.86], [-1.53, 6.9, 17.83], [3.34, 3.86, 18.87], [-4.19, 5.54, 17.89], [3.82, 5.46, 7.33], [1.63, 6.87, 7.33], [-3.13, 4.05, 7.33], [-0.77, 2.73, 6.99], [0.87, 8.19, 9.4], [3.15, 6.88, 9.39], [-1.6, 4.04, 9.38], [0.78, 5.46, 9.4], [3.8, 5.46, 11.5], [1.64, 6.85, 11.52], [-3.12, 4.07, 11.52], [-0.75, 2.73, 11.56], [0.95, 8.19, 13.64], [3.14, 6.84, 13.66], [-1.62, 4.06, 13.71], [0.74, 5.44, 13.63], [3.88, 5.47, 15.64], [1.58, 6.8, 15.68], [-3.16, 4.1, 15.78], [-0.85, 2.73, 16.06], [1.12, 7.97, 17.91], [2.88, 6.24, 17.74], [-1.9, 4.45, 18.02], [0.55, 5.28, 17.89], [-1.48, 5.06, 31.41], [2.74, 5.8, 31.22], [0.5, 0.85, 30.97], [1.01, 3.98, 31.05], [1.07, 9.29, 31.2], [0.44, 6.82, 30.69], [-2.02, 7.48, 30.86], [-1.52, 2.66, 30.27], [-0.98, 9.47, 29.66], [-0.44, 4.79, 29.1], [-2.88, 5.31, 28.99], [1.17, 2.8, 28.9], [1.15, 8.31, 28.83], [1.86, 5.75, 28.67], [-0.45, 0.78, 28.49], [-0.98, 7.05, 28.07], [-1.46, 2.9, 27.45], [2.75, 3.7, 27.04], [0.43, 9.66, 26.79], [1.15, 1.69, 26.67], [1.15, 7.17, 26.65], [0.44, 4.64, 26.57], [-1.99, 5.13, 26.31], [3.28, 5.91, 25.93], [-0.99, 7.26, 25.25], [-0.47, 2.59, 24.86], [1.86, 8.53, 24.61], [-3.61, 6.03, 24.5], [1.13, 6.02, 24.51], [1.87, 3.52, 24.39], [-0.46, 9.47, 24.14], [-0.99, 4.8, 23.73], [3.27, 6.14, 23.1], [-2.0, 6.92, 22.67], [0.44, 7.43, 22.47], [-3.59, 4.89, 22.31], [1.12, 4.91, 22.31], [0.42, 2.41, 22.24], [-2.01, 2.89, 21.95], [-1.49, 9.17, 21.62], [-0.97, 5.01, 20.84], [4.28, 5.83, 20.65], [1.84, 6.3, 20.29], [1.2, 9.29, 20.09], [1.19, 3.78, 20.11], [-2.95, 6.81, 20.13], [-0.47, 7.4, 19.96], [-0.99, 2.58, 19.56]], "relaxed_positions_A": [[-0.94, 5.46, 7.33], [-3.13, 6.87, 7.33], [1.63, 4.05, 7.33], [-0.77, 8.19, 6.99], [0.87, 2.73, 9.4], [-1.6, 6.88, 9.39], [3.16, 4.04, 9.38], [-3.98, 5.46, 9.4], [-0.96, 5.46, 11.5], [-3.12, 6.85, 11.52], [1.64, 4.07, 11.52], [-0.75, 8.19, 11.56], [0.91, 2.74, 13.69], [-1.65, 6.83, 13.67], [3.08, 4.11, 13.67], [-3.99, 5.46, 13.64], [-1.05, 5.48, 15.79], [-3.14, 6.89, 15.79], [1.67, 4.09, 15.85], [-0.73, 8.23, 15.85], [1.15, 2.75, 17.96], [-1.55, 6.93, 17.9], [3.31, 3.91, 19.07], [-4.2, 5.53, 17.98], [3.82, 5.46, 7.33], [1.63, 6.87, 7.33], [-3.13, 4.05, 7.33], [-0.77, 2.73, 6.99], [0.87, 8.19, 9.4], [3.15, 6.88, 9.39], [-1.6, 4.04, 9.38], [0.78, 5.46, 9.4], [3.8, 5.46, 11.5], [1.64, 6.85, 11.52], [-3.12, 4.07, 11.52], [-0.75, 2.73, 11.56], [0.96, 8.18, 13.67], [3.13, 6.82, 13.66], [-1.64, 4.06, 13.71], [0.7, 5.44, 13.68], [3.86, 5.45, 15.69], [1.62, 6.8, 15.74], [-3.14, 4.08, 15.86], [-0.81, 2.72, 16.06], [1.15, 7.97, 17.99], [2.91, 6.24, 17.81], [-1.89, 4.45, 18.11], [0.55, 5.3, 17.98], [-1.48, 5.05, 31.54], [2.74, 5.78, 31.36], [0.5, 0.83, 31.11], [1.02, 3.96, 31.19], [1.08, 9.27, 31.34], [0.45, 6.8, 30.82], [-2.01, 7.46, 31.0], [-1.52, 2.64, 30.4], [-0.98, 9.45, 29.79], [-0.44, 4.77, 29.23], [-2.87, 5.29, 29.12], [1.17, 2.79, 29.04], [1.15, 8.29, 28.97], [1.87, 5.73, 28.81], [-0.45, 0.76, 28.63], [-0.97, 7.03, 28.21], [-1.46, 2.88, 27.58], [2.76, 3.69, 27.18], [0.43, 9.65, 26.92], [1.16, 1.67, 26.81], [1.15, 7.15, 26.79], [0.44, 4.63, 26.7], [-1.99, 5.11, 26.45], [3.28, 5.89, 26.06], [-0.99, 7.24, 25.38], [-0.47, 2.57, 25.0], [1.87, 8.52, 24.73], [-3.61, 6.02, 24.62], [1.15, 6.0, 24.63], [1.9, 3.51, 24.55], [-0.44, 9.47, 24.26], [-0.99, 4.8, 23.92], [3.27, 6.14, 23.2], [-2.01, 6.89, 22.77], [0.43, 7.42, 22.6], [-3.57, 4.88, 22.41], [1.12, 4.89, 22.44], [0.39, 2.41, 22.4], [-2.02, 2.88, 22.07], [-1.48, 9.15, 21.78], [-0.95, 5.02, 20.94], [4.31, 5.8, 20.73], [1.88, 6.3, 20.39], [1.21, 9.28, 20.19], [1.18, 3.77, 20.23], [-2.92, 6.8, 20.24], [-0.45, 7.39, 20.03], [-1.01, 2.58, 19.72]], "largest_force_eV_per_A": 0.05}, "run_times": ["structure search with the learned potential PET-MAD and D3 (96 atoms): 328 s on 16 vCPUs (AMD EPYC).", "r²SCAN+rVV10 relaxation of a slab in our DFT code, 7 runs (48 to 96 atoms): 43 to 453 s each on 16 vCPUs (AMD EPYC, Intel Xeon).", "r²SCAN+rVV10 single point of a slab in our DFT code, 7 runs (48 to 96 atoms): 48 to 497 s each on 16 vCPUs (AMD EPYC, Intel Xeon)."]}